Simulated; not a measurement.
{"formula": "AgCo2Br6", "space_group": "C2/c", "property": "Bader charges", "method": {"name": "r²SCAN+U+rVV10 (U = 2.3 eV on Co), with Bader's analysis of the density", "program": "our DFT code", "known_error": "In our tests on over 100 crystals, our DFT code's and VASP's mean charges of an element differed by 0.01 e in the median, and by about 0.3 e at most, in perchlorates, where our DFT code's match a calculation with all the electrons."}, "notes": ["Sites are numbered by element in the order of the structure's list, and are given only where an element's atoms differ by 0.05 e or more.", "A Bader charge is not an oxidation state: in a salt it's usually smaller, and in an alloy it also counts how the atoms share the space.", "Our own script averages the atoms' charges, and gives any maximum of the density on a bond between two like atoms of a non-metal or metalloid to those atoms.", "The remaining notes are on the crystal's structure and ground state.", "In our tests on five chlorides and bromides, the gap in r²SCAN with a U was up to 1.5 eV too narrow.", "r²SCAN+U+rVV10 can choose the wrong magnetic order, or give one to a crystal that really has none."], "values": {"mean_charges_e": {"Ag": 0.67, "Co": 1.09, "Br": -0.47}, "charges_of_unlike_sites_e": {"Br1": -0.46, "Br2": -0.43, "Br3": -0.53}, "mean_basin_volumes_Å3": {"Ag": 18.2, "Co": 14.0, "Br": 33.8}}, "structure": {"cell": {"a": 12.609, "b": 11.254, "c": 7.053, "beta": 95.34}, "sites": [["Ag", "4e", 0, 0.0978, 0.25], ["Co", "8f", 0.188, 0.4234, 0.3063], ["Br", "8f", 0.12, 0.0797, 0.643], ["Br", "8f", 0.1284, 0.2524, 0.12], ["Br", "8f", 0.1221, 0.4084, 0.618]], "relaxed_in": "r²SCAN+U+rVV10 (U = 2.3 eV on Co)", "starting_structure": "a calculated one from the Alexandria database"}, "ground_state": {"method": "r²SCAN+U+rVV10", "program": "our DFT code", "energy_above_hull_meV_per_atom": 65, "magnetic_order": "antiferromagnetic"}, "run_times": {"this_property": ["Our DFT code, r²SCAN+U+rVV10 single point with Bader charges (18 atoms, 90 k-points, spin-polarised): 2.0 min on 16 vCPUs (Intel Xeon)."]}}